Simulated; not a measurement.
{"material": "amorphous Ta₈₈Zr₁₂ oxide", "nominal_atomic_percent": {"O": 70.93, "Ta": 25.58, "Zr": 3.49}, "how_its_cells_were_made": "The learned potential PET-MAD-S 1.6 cooled 6 melts of about 102 atoms (starting temperature 4200 to 4500 K) at 91 to 98 K/ps, with its pressure corrected to DFT's, to 45% of their starting temperature, and then to 300 K in a few ps. VASP, in r²SCAN+rVV10 without spin, then relaxed each glass's atoms and volume at 0 K. Springs kept the hot anions from pairing. So fast a quench leaves more disorder than a real glass has, and the composition may really crystallise or unmix.", "cell": "Number 5 of 6. One cell's values scatter about the glass's.", "atoms_in_the_cell": {"O": 73, "Ta": 26, "Zr": 4}, "structure": {"method": "A learned potential's quench, last relaxed in r²SCAN+rVV10 by our DFT code.", "cubic_cell_side_angstrom": 11.475, "positions_angstrom": {"O": [[1.25, 0.83, 2.08], [1.89, 4.21, 1.11], [4.86, 10.81, 9.04], [1.5, 10.06, 0.1], [2.5, 3.99, 9.84], [7.24, 7.53, 6.82], [0.95, 6.19, 10.68], [9.19, 5.6, 7.03], [9.49, 9.13, 6.43], [6.94, 4.9, 11.25], [8.85, 4.33, 4.06], [5.36, 7.65, 8.73], [8.67, 9.78, 3.18], [3.69, 2.14, 1.6], [2.72, 8.15, 10.05], [3.35, 10.35, 2.17], [8.51, 0.2, 5.42], [3.9, 2.5, 4.3], [7.04, 5.34, 8.73], [6.19, 10.28, 4.91], [11.11, 8.43, 11.19], [1.22, 8.72, 6.11], [11.07, 10.62, 3.92], [6.66, 4.84, 6.23], [2.46, 6.36, 7.45], [4.59, 6.82, 6.12], [8.28, 0.83, 2.31], [6.75, 6.37, 1.77], [5.42, 1.55, 7.17], [2.26, 6.45, 4.49], [6.18, 2.89, 1.5], [4.59, 4.91, 8.53], [2.47, 11.36, 4.4], [1.26, 1.94, 5.22], [2.51, 0.32, 7.17], [8.26, 2.87, 6.37], [9.65, 10.68, 0.35], [9.0, 1.88, 11.3], [4.05, 5.36, 2.27], [6.62, 1.88, 4.51], [11.44, 3.4, 10.76], [9.63, 1.2, 8.42], [7.03, 0.45, 10.43], [9.35, 5.08, 1.63], [7.95, 7.28, 4.14], [4.59, 4.33, 11.41], [0.08, 6.45, 2.18], [5.98, 4.15, 3.51], [4.23, 11.43, 0.11], [3.64, 8.89, 4.86], [2.94, 3.22, 6.91], [2.17, 1.52, 11.05], [9.58, 9.96, 9.15], [11.36, 0.55, 10.42], [7.23, 11.39, 7.61], [2.36, 7.42, 1.44], [4.91, 8.85, 11.16], [7.07, 2.87, 8.93], [9.63, 5.96, 10.39], [4.85, 2.32, 9.87], [6.98, 10.21, 1.0], [10.56, 6.49, 4.76], [11.32, 11.16, 6.71], [4.52, 0.28, 5.41], [0.82, 9.86, 8.96], [8.57, 7.83, 0.97], [9.74, 3.75, 8.97], [5.35, 0.26, 2.72], [5.4, 9.02, 2.73], [3.22, 9.12, 7.61], [0.58, 4.36, 3.55], [0.62, 4.74, 8.21], [10.48, 1.55, 3.67]], "Ta": [[9.3, 11.45, 3.73], [5.82, 4.08, 9.79], [5.14, 2.09, 2.89], [8.16, 0.23, 0.52], [10.54, 5.33, 3.32], [8.33, 4.15, 7.76], [7.33, 3.73, 4.84], [4.29, 10.35, 4.02], [5.89, 0.94, 8.97], [2.95, 3.19, 0.08], [2.58, 4.61, 8.08], [11.23, 4.99, 9.86], [2.72, 7.52, 5.9], [10.92, 10.12, 10.37], [4.22, 8.99, 9.21], [1.47, 7.89, 11.41], [10.25, 1.99, 9.96], [5.93, 6.42, 7.31], [0.7, 0.68, 3.86], [5.67, 4.84, 1.63], [8.45, 6.08, 0.42], [5.09, 10.04, 1.05], [2.42, 0.08, 0.77], [1.39, 10.25, 7.24], [3.02, 1.61, 5.8], [6.46, 0.4, 5.87]], "Zr": [[7.42, 8.34, 2.63], [9.05, 7.35, 5.81], [1.96, 5.69, 2.6], [9.35, 10.9, 7.32]]}}, "density": {"method": "The volume that VASP's r²SCAN+rVV10 gave after the learned potential's quench.", "known_error": "It was 4% from the measured density (root mean square) in 45 oxide glasses and dense films.", "g_per_cm3": 6.85}, "thermal_conductivity": {"method": "Calculated by the harmonic theory of Allen and Feldman, in r²SCAN+rVV10 without spin, by our plane-wave PAW DFT code. That relaxed the cell's atoms again at its volume, to 0.003 eV/Å, and found its force constants by perturbation theory, at 500 eV and Γ. They were interpolated to 4×4×4 wavevectors, with the long-ranged forces of the Born charges. A mode's diffusivity sums its couplings to the others by the heat flux, and we gave that sum's delta function a Gaussian's standard deviation of 1 meV, which is four spacings of the lower half of the modes. The modes have Bose–Einstein statistics, and the structure is frozen at every temperature. Anharmonicity, the long free paths of sound waves, any electrons' heat and a film's interfaces are left out.", "known_error": "It usually reads low, and it failed its check on films. For about 55 bulk oxide glasses at room temperature, it gave a median 0.8 of the measured value, and 0.65 to 1.1 for eight in ten. About a quarter of those were measured as diffusivities, which we multiplied by our own heat capacities. For 19 oxide and nitride films the median was 0.8 too, but that range was 0.5 to 1.6, and it predicted the changes between one laboratory's films no better than assuming none. In–Zn and In–Ga–Zn oxides read 0.45 to 0.75, and no oxide of Hf or Zr could be checked. Other temperatures are nearly unchecked, and the cold values can be much lower still, as Si₃N₄'s was at 100 K.", "at_300_k_w_per_m_k": 0.61, "along_x_y_and_z_at_300_k_w_per_m_k": [0.622, 0.561, 0.647], "by_temperature_w_per_m_k": {"100 K": 0.335, "150 K": 0.44, "200 K": 0.514, "250 K": 0.569, "300 K": 0.61, "400 K": 0.664, "500 K": 0.695, "600 K": 0.715}}, "dielectric_response": {"method": "Perturbation theory in r²SCAN+rVV10 by our DFT code, on a shifted 2×2×2 mesh, with the ions' part from the harmonic modes at Γ. One soft mode can dominate that part in a cell.", "known_error": "These weren't themselves checked against measurements. In 356 oxide cells both constants were a median 2% above those of a method in VASP, whose static constant erred by about 25% against measured oxides. That one was 1.6 to 1.8 times too high for five of nine films with much La or Zr, and only 0.4 to 0.6 of the four highest measured constants, those of Nb₂O₅, SrTa₂O₆, LaLuO₃ and a bismuth borate.", "electronic_dielectric_constant": 4.0, "static_dielectric_constant": 14.8, "mean_born_charges_e": {"O": -2.38, "Ta": 5.81, "Zr": 5.72}}, "run_times": ["r²SCAN+rVV10 relaxation, perturbation theory with a field and Allen–Feldman sums in our DFT code (103 atoms): 751 s on 16 vCPUs (AMD EPYC)."]}